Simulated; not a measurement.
{"step": "Si• + HCl → Si–Cl + H", "site": "a dangling bond on Si, backed by three C", "place": "0.6 Å into the 4H-SiC from interface 1, the Si face, (0001), of 4H-SiC under SiO₂", "stack": "SiO₂ on the polar faces of 4H-SiC (model 3)", "series": ["a molecule that passivates one dangling bond and frees an H atom (at H183, a dangling bond on Si, backed by three C) in a stack of SiO₂ on the polar faces of 4H-SiC (model 3), by the molecule"], "model": "The clean cell has 280 atoms and is 11.1 × 11.1 Å in the plane. It repeats 15 Å of 4H-SiC and 12 Å of amorphous SiO₂, with no vacuum. In the plane the 4H-SiC has r²SCAN's lattice constant (a = 3.078 Å). The film is one small, fully bonded network of about 2.2 g/cm³, which stands in for the glass. Interface 1 has 11 Si–O bonds to the film, with one C adatom on a hollow between three Si (the H3 site). Interface 2 has six C–Si and three C–O bonds to the film. The cell is one of 48 networks that were annealed by switching bonds under a model of springs, with eight H atoms on chosen sorts of site. The learned potential PET-MAD relaxed the lowest, and r²SCAN chose among eight for a low energy, a clean gap, a small field in the channel and a usual density. The cell was aged until 47 anneals and pushes with PET-MAD proposed nothing that r²SCAN put 0.01 eV lower. r²SCAN then relaxed its atoms and its period. A real interface has many local structures, and this is only one.", "method": "Plane-wave PAW DFT in our DFT code, with waves that fade out about a cutoff of 510 eV and end at 561, the one k-point (¼, ¼, ¼) and 0.01 eV of Gaussian smearing. A model of springs sketched routes for this step, with its possible partners and the sides from which they meet. A learned potential followed those, and proposed 3 routes. The meta-GGA r²SCAN took a single point at each one's top, and relaxed the ends of each, with all atoms free in a fixed lattice. It ran a climbing-image nudged elastic band of five inner images on 2 of them, and the one with about the lowest top is given, with a preference for the named bonds and for low ends. The screened hybrid HSE06 then relaxed that route's ends and band again. The values in the double range-separated hybrid HISS and the long-range corrected hybrid LC-ωPBE are single points on HSE06's structures. The values in r²SCAN+rVV10 and the GGA RPBE are single points on r²SCAN's structures. The periodic images of each stage's fitted dipole are removed by this study's own model of layered dielectrics. Every functional's start, top and end were solved with a search for lower electronic states. This is one step at one site of one model, and another mechanism can be lower. The energies have no vibrations, tunnelling or temperature.", "known_errors": "Against 10 measured activation energies of H₂'s reaction with dangling bonds and of the H's loss, with zero-point terms, HSE06 was 0.35 eV off on average (16% of their size). That missed our marks, but beat predicting no change between like cases. The others' mean misses were: HISS 0.36 eV (17%), r²SCAN 0.39 eV (18%). At the Si and Ge of a channel, its barriers counted from H₂ in the gas were on average 0.33 eV too low (21%), and its energies to free an H atom 0.48 eV too high (18%). Some of the measured barriers count from H₂ dissolved in the oxide, which could move that first error by 0.1 eV (6%) either way. Those are all in Si, SiGe, SiC or SiO₂, and no other material's, passivant's or step's energy was checked. In 162 cases drawn at random, a wider search from another seed found a top over 0.1 eV lower in r²SCAN for 11, by up to 1.05 eV (65% of its barrier). In 124 cases, VASP's r²SCAN barrier on the same structures differed by 0.01 eV on average (0.9%). A site alone was relaxed once from the clean stack's structure, with no search for lower forms. ", "notes": ["In HSE06 and r²SCAN the H that is given off ends bonded to Si176, and not as a free atom."], "conventions": "The reaction energy is the end's less the start's. Each is this route's own local minimum, with the reactants or the products side by side, and their lowest form can lie well under it. Atoms keep their numbers in the clean stack, but for added ones and the site's own H, which follow those, and z runs across the layers. Each near atom is given in one periodic image, so a bond may cross the cell's edge. An IAO charge is an atom's charge in our DFT code's intrinsic atomic orbitals.", "bonds_in_HSE06": {"broken": ["Si176–C181", "Cl281–H282"], "formed": ["Si176–H282", "Si179–Cl281"]}, "barrier_eV": {"HSE06": 0.57, "HISS": 0.63, "LC-ωPBE": 0.6, "r²SCAN": 0.52, "r²SCAN+rVV10": 0.5, "RPBE": 0.56}, "reverse_barrier_eV": {"HSE06": 2.94, "HISS": 3.3, "LC-ωPBE": 3.37, "r²SCAN": 2.93, "r²SCAN+rVV10": 2.91, "RPBE": 2.58}, "reaction_energy_eV": {"HSE06": -2.37, "HISS": -2.67, "LC-ωPBE": -2.78, "r²SCAN": -2.41, "r²SCAN+rVV10": -2.41, "RPBE": -2.02}, "eV over the neutral dangling bond alone and HCl in the gas": {"start": {"HSE06": 0.38, "HISS": 0.34, "LC-ωPBE": 0.44, "r²SCAN": 0.12, "r²SCAN+rVV10": -0.17, "RPBE": 0.81}, "top": {"HSE06": 0.95, "HISS": 0.97, "LC-ωPBE": 1.04, "r²SCAN": 0.64, "r²SCAN+rVV10": 0.33, "RPBE": 1.37}, "end": {"HSE06": -1.99, "HISS": -2.33, "LC-ωPBE": -2.34, "r²SCAN": -2.29, "r²SCAN+rVV10": -2.58, "RPBE": -1.21}}, "eV over the neutral passivated site alone and a free H atom": {"start": {"HSE06": 0.2, "HISS": 0.29, "LC-ωPBE": 0.39, "r²SCAN": 0.08, "r²SCAN+rVV10": 0.03, "RPBE": 0.15}, "top": {"HSE06": 0.77, "HISS": 0.92, "LC-ωPBE": 0.99, "r²SCAN": 0.59, "r²SCAN+rVV10": 0.53, "RPBE": 0.71}, "end": {"HSE06": -2.17, "HISS": -2.39, "LC-ωPBE": -2.38, "r²SCAN": -2.33, "r²SCAN+rVV10": -2.38, "RPBE": -1.87}}, "reaction_energy_between_the_separated_parts_eV": {"HSE06": 0.18, "HISS": 0.05, "LC-ωPBE": 0.05, "r²SCAN": 0.05, "r²SCAN+rVV10": -0.2, "RPBE": 0.66}, "agreement_of_the_functionals": {"spread_of_the_barrier": "0.13 eV, or 23% of HSE06's barrier", "all_give_the_reaction_energy_one_sign": true}, "paths": {"HSE06": {"distance_along_it_angstrom": [0.0, 0.89, 1.84, 2.5, 3.25, 3.88, 4.52], "uncorrected_energy_eV": [0.0, 0.13, 0.57, 0.26, -1.1, -2.15, -2.38], "lengths_angstrom": {"Si176–C181": [1.99, 1.99, 2.0, 2.01, 2.3, 2.71, 2.81], "Si176–H282": [4.01, 3.51, 2.78, 2.23, 1.57, 1.48, 1.47], "Si179–Cl281": [3.39, 3.04, 2.43, 2.13, 2.08, 2.07, 2.06], "Cl281–H282": [1.35, 1.52, 1.83, 2.08, 2.51, 2.84, 3.13]}}, "r²SCAN": {"distance_along_it_angstrom": [0.0, 0.8, 1.67, 2.37, 2.98, 3.72, 4.36], "uncorrected_energy_eV": [0.0, 0.14, 0.52, 0.18, -0.91, -2.19, -2.41], "lengths_angstrom": {"Si176–C181": [2.0, 2.0, 2.01, 2.02, 2.21, 2.72, 2.82], "Si176–H282": [3.93, 3.44, 2.78, 2.18, 1.61, 1.48, 1.47], "Si179–Cl281": [3.31, 3.01, 2.46, 2.14, 2.1, 2.07, 2.07], "Cl281–H282": [1.39, 1.57, 1.85, 2.11, 2.48, 2.86, 3.13]}}}, "hydrogen's_vibrations_in_r²SCAN": {"moving_atoms_with_all_others_held": ["H282"], "harmonic_modes_per_cm": {"start": [563, 617, 1519], "top": [568, 802, 1392], "end": [790, 826, 2223]}, "note": "The top's unstable mode needs atoms that are held here, so it isn't among these, and the top's zero-point term keeps a mode too many.", "zero_point_energy_to_add_eV": {"barrier": {"H": 0.004, "D": 0.003}, "reverse_barrier": {"H": -0.067, "D": -0.047}, "reaction_energy": {"H": 0.071, "D": 0.05}}}, "rates": {"about": "Estimates as (kT/h) exp(−barrier/kT), with any zero-point term above, and with no entropy or tunnelling. They are for atoms that already lie as at that end, so the supply of a reactant isn't in them. A barrier under 0.15 eV has none, nor has a path with no top between its ends, or an end that is held or that lies over a dip. The isotope ratio is from the harmonic partition functions of the modes above. An error of 0.1 eV is a factor of 18 at 125 °C, and of 6 at 400 °C.", "forward at 125 °C": {"log10_per_second": {"HSE06": 5.7, "HISS": 4.9, "LC-ωPBE": 5.3, "r²SCAN": 6.3, "r²SCAN+rVV10": 6.5, "RPBE": 5.8}, "spread_in_decades": 1.6, "rate_over_that_with_D_for_every_moving_H": 1.0}, "forward at 400 °C": {"log10_per_second": {"HSE06": 8.8, "HISS": 8.4, "LC-ωPBE": 8.6, "r²SCAN": 9.2, "r²SCAN+rVV10": 9.4, "RPBE": 8.9}, "spread_in_decades": 1.0, "rate_over_that_with_D_for_every_moving_H": 1.0}, "reverse at 125 °C": {"log10_per_second": {"HSE06": -23.4, "HISS": -28.0, "LC-ωPBE": -28.9, "r²SCAN": -23.3, "r²SCAN+rVV10": -23.1, "RPBE": -18.9}, "spread_in_decades": 10.0, "rate_over_that_with_D_for_every_moving_H": 1.6}, "reverse at 400 °C": {"log10_per_second": {"HSE06": -8.4, "HISS": -11.1, "LC-ωPBE": -11.6, "r²SCAN": -8.3, "r²SCAN+rVV10": -8.1, "RPBE": -5.7}, "spread_in_decades": 5.9, "rate_over_that_with_D_for_every_moving_H": 1.3}}, "electrons_in_HSE06": {"gap of 4H-SiC, eV": 3.13, "start": {"iao_charges": {"Cl281": -0.23, "H282": 0.12, "Si179": 0.81}, "hirshfeld_spins": {"Si179": 0.42, "Cl281": 0.17, "H282": 0.09}, "localised orbitals over the valence edge of 4H-SiC": [{"eV": 0.68, "spin": "up", "filling": 1.0, "largest_shares": {"Si179": 0.27, "H282": 0.2, "Cl281": 0.14, "C165": 0.07}}, {"eV": 2.72, "spin": "down", "filling": 0.0, "largest_shares": {"Si179": 0.29, "H282": 0.19, "Cl281": 0.12, "C165": 0.05}}]}, "top": {"iao_charges": {"Cl281": -0.24, "H282": 0.01, "Si179": 0.98}, "hirshfeld_spins": {"Cl281": 0.42, "H282": 0.22, "Si179": 0.13, "C163": 0.07}, "localised orbitals over the valence edge of 4H-SiC": [{"eV": 0.12, "spin": "up", "filling": 1.0, "largest_shares": {"Cl281": 0.34, "H282": 0.28, "C163": 0.1}}, {"eV": 2.42, "spin": "down", "filling": 0.0, "largest_shares": {"Cl281": 0.36, "H282": 0.29, "Si179": 0.07, "C163": 0.07}}]}, "end": {"iao_charges": {"Cl281": -0.27, "H282": -0.1, "Si179": 1.07}, "hirshfeld_spins": {"C181": 0.63}, "localised orbitals over the valence edge of 4H-SiC": [{"eV": 0.05, "spin": "up", "filling": 1.0, "largest_shares": {"C181": 0.51}}, {"eV": 2.98, "spin": "down", "filling": 0.0, "largest_shares": {"C181": 0.39, "Si175": 0.07, "Si170": 0.07}}]}}, "ends_in_HSE06": {"start": [{"atom": "Cl281", "bonds_angstrom": {"H282": 1.353}}, {"atom": "H282", "bonds_angstrom": {"Cl281": 1.353}}, {"atom": "Si179", "bonds_angstrom": {"C153": 1.877, "C163": 1.882, "C165": 1.897}, "bond_angles_degrees": [110.5, 111.8, 115.7]}], "end": [{"atom": "Cl281", "bonds_angstrom": {"Si179": 2.062}}, {"atom": "H282", "bonds_angstrom": {"Si176": 1.474}}, {"atom": "Si179", "bonds_angstrom": {"C163": 1.876, "C165": 1.877, "C153": 1.88, "Cl281": 2.062}, "bond_angles_degrees": [103.8, 109.0, 109.0, 111.0, 111.6, 112.4]}]}, "near_atoms_in_HSE06_angstrom": {"start": {"H282": [0.27, 1.21, 0.57], "Si179": [0.45, 0.83, -1.44], "Cl281": [0.27, 1.67, 1.84], "O271": [0.95, -2.02, 0.17], "C163": [-1.25, 0.24, -2.01], "C153": [1.78, -0.38, -1.98], "Si176": [-1.73, -1.6, -1.49], "Si178": [1.25, -2.1, -1.46], "O260": [-2.55, 1.4, 0.09], "O273": [0.09, -1.44, 2.72], "C165": [0.89, 2.62, -1.89], "Si177": [-2.52, 1.5, -1.53], "C160": [-0.35, -2.6, -2.23], "Si171": [3.49, 0.14, -1.31], "C181": [-2.1, -3.14, -0.27], "H182": [-2.09, -3.14, 0.82], "O221": [-0.83, 3.92, 0.23], "Si180": [-0.49, 3.83, -1.38], "Si148": [-1.24, 0.29, -3.94], "Si209": [0.39, -0.67, 4.14], "Si138": [1.75, -0.39, -3.9], "Si172": [2.65, 3.13, -1.29], "O227": [1.3, 0.67, 4.26], "C158": [-3.4, -1.88, -2.24], "O254": [-4.38, -0.93, 0.11], "Si150": [0.89, 2.58, -3.86]}, "top, those over 0.1 Å from the start": {"H282": [0.0, 0.0, 0.0], "Cl281": [0.7, 1.36, 1.0], "O227": [1.28, 0.75, 4.11]}, "end, those over 0.1 Å from the start": {"H282": [-1.65, -1.31, -0.01], "Cl281": [0.42, 0.94, 0.65], "O271": [1.03, -2.1, 0.21], "C163": [-1.19, 0.35, -2.1], "Si176": [-1.66, -1.37, -1.48], "C160": [-0.4, -2.6, -2.12], "C181": [-2.25, -3.76, -0.12], "H182": [-2.19, -3.54, 0.94], "O227": [1.27, 0.76, 4.09], "C158": [-3.34, -1.89, -2.14]}}, "other_routes_in_r²SCAN": ["Its top lies 0.09 eV under the given one's."], "run_times": ["r²SCAN relaxation in our DFT code (280 atoms): 40 s on 16 vCPUs (AMD EPYC).", "r²SCAN single point with a search for lower states in our DFT code, 6 runs (279 to 281 atoms): 90 to 288 s each on 16 vCPUs (AMD EPYC, Intel Xeon).", "sketches of the reaction's routes from a model of springs: 3 s on 2 vCPUs (AMD EPYC).", "searches for saddles and their ends with a learned potential, and not DFT (281 atoms): 97 s on one shared H100.", "r²SCAN single point in our DFT code, 3 runs (281 atoms): 60 to 202 s each on 16 vCPUs (AMD EPYC, Intel Xeon).", "r²SCAN relaxation of a reaction's end in our DFT code, 8 runs (279 to 281 atoms): 94 to 1,195 s each on 16 vCPUs (AMD EPYC, Intel Xeon).", "r²SCAN elastic band in our DFT code, 2 runs (281 atoms): 1,447 to 1,998 s each on 16 vCPUs (AMD EPYC).", "HSE06 relaxation in our DFT code (280 atoms): 263 s on 16 vCPUs (AMD EPYC).", "HSE06 single point with a search for lower states in our DFT code, 2 runs (279 to 280 atoms): 27 to 31 s each on one H200.", "HSE06 relaxation of a reaction's end in our DFT code (281 atoms): 694 s on 16 vCPUs (AMD EPYC).", "HSE06 relaxation of a reaction's end in our DFT code, 2 runs (280 to 281 atoms): 19 to 28 s each on one H100.", "HSE06 elastic band in our DFT code (281 atoms): 9,141 s on 32 vCPUs (Intel Xeon).", "HSE06 single point with a search for lower states in our DFT code, 4 runs (280 to 281 atoms): 32 to 41 s each on one H100.", "HSE06 relaxation of a reaction's end in our DFT code (279 atoms): 16 s on one H200.", "HISS single point with a search for lower states in our DFT code, 4 runs (280 to 281 atoms): 51 to 75 s each on one H100.", "HISS single point with a search for lower states in our DFT code, 2 runs (279 to 280 atoms): 42 to 70 s each on one H200.", "RPBE single point with a search for lower states in our DFT code, 6 runs (279 to 281 atoms): 58 to 617 s each on 16 vCPUs (AMD EPYC, AMD EPYC 9755, Intel Xeon).", "r²SCAN+rVV10 single point with a search for lower states in our DFT code, 6 runs (279 to 281 atoms): 104 to 476 s each on 16 vCPUs (AMD EPYC, Intel Xeon).", "LC-ωPBE single point with a search for lower states in our DFT code, 4 runs (280 to 281 atoms): 73 to 83 s each on one H100.", "LC-ωPBE single point with a search for lower states in our DFT code, 2 runs (279 to 280 atoms): 58 to 70 s each on one H200.", "r²SCAN displacements of hydrogen in our DFT code, 3 runs (281 atoms): 283 to 647 s each on 16 vCPUs (AMD EPYC, Intel Xeon)."]}